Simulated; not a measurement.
{"formula": "HfGeVO6", "space_group": "P4_2nm", "property": "electric field gradients and quadrupole couplings", "method": {"name": "r²SCAN+U (U = 1 eV on V)", "program": "dft", "known_error": "In our tests on 74 crystals, none a known magnet or with a U, 83 quadrupole couplings lay typically 10% from the measured ones, but small ones can be far off, and in four salts with nearly degenerate d orbitals Fe's Mössbauer splittings were mostly 1.6 to 3 times too large."}, "notes": ["The gradients are for atoms at rest. Vzz is the tensor's principal value of largest size. A coupling is the size of eQVzz/h, for the isotope's tabulated quadrupole moment Q (Stone, IAEA, INDC(NDS)-0833, 2021). A site's number counts its element's sites in the structure's order.", "Spin–orbit coupling is left out, which can move the gradients at and beside Hf. In our tests it moved some heavy elements' by next to nothing, and Bi's in Bi₂Se₃ by over half.", "The gradients are those of the magnetic state, whose order, uneven filling of the orbitals or slight distortion can give a site a gradient or an asymmetry that the structure's symmetry forbids. Where it makes a site's atoms differ, the largest is given. An NQR line leaves out the hyperfine field of that order, which would split it.", "The remaining notes are on the crystal's structure and ground state.", "r²SCAN+U can choose the wrong magnetic order, or give one to a crystal that really has none.", "A U can give moments to a compound with one d electron that really has none, as it does the metal SrVO₃, and VO₂, whose ions really pair."], "caution": "The crystal's structure or ground state is in some doubt; see the notes after the results.", "values": {"sites": {"Hf": {"Vzz_1e21_V_per_m2": 17.5, "asymmetry": 0.25, "isotope": "177Hf", "quadrupole_coupling_size_MHz": 1424, "highest_NQR_line_MHz": 303}, "Ge": {"Vzz_1e21_V_per_m2": 2.21, "asymmetry": 0.6, "isotope": "73Ge", "quadrupole_coupling_size_MHz": 10.5, "highest_NQR_line_MHz": 1.7}, "V": {"Vzz_1e21_V_per_m2": 8.3, "asymmetry": 0.15, "Vzz_axis": "at right angles to c (towards a neighbouring O)", "isotope": "51V", "quadrupole_coupling_size_MHz": 10.4, "highest_NQR_line_MHz": 2.23}, "O1": {"Vzz_1e21_V_per_m2": 5.6, "asymmetry": 0.47, "isotope": "17O", "quadrupole_coupling_size_MHz": 3.46, "highest_NQR_line_MHz": 0.999}, "O2": {"Vzz_1e21_V_per_m2": 7.23, "asymmetry": 0.66, "isotope": "17O", "quadrupole_coupling_size_MHz": 4.48, "highest_NQR_line_MHz": 1.25}, "O3": {"Vzz_1e21_V_per_m2": 8.0, "asymmetry": 0.51, "isotope": "17O", "quadrupole_coupling_size_MHz": 4.95, "highest_NQR_line_MHz": 1.42}}}, "structure": {"cell": {"a": 4.573, "c": 9.066}, "sites": [["Hf", "2a", 0, 0, 0], ["Ge", "2a", 0, 0, 0.3372], ["V", "2a", 0, 0, 0.6683], ["O", "4c", 0.1827, 0.1827, 0.501], ["O", "4c", 0.2044, 0.2044, 0.1824], ["O", "4c", 0.2083, 0.2083, 0.8316]], "relaxed_in": "r²SCAN+U (U = 1 eV on V)", "starting_structure": "a calculated one from the Alexandria database"}, "ground_state": {"method": "r²SCAN+U", "program": "dft", "energy_above_hull_meV_per_atom": 75, "magnetic_order": "antiferromagnetic"}, "notes_on_the_results": {"notes": ["Among the atoms of V, Vzz lies along 2 different directions.", "By Löwdin's projections, V's d orbitals hold 3.10 electrons, and dxy + dx²−y² − (dxz + dyz)/2 − dz² is +0.60, with z along the axis of Vzz. These counts move charge from anions to cations, so they compare only between sites with like neighbours, and to about 0.03 electron. A positive imbalance makes Vzz more positive, but uneven p orbitals, which aren't counted, often outweigh it.", "The remaining notes are on the crystal's structure and ground state.", "The electrons with a U may settle in several states, and this is the lowest that a search found in this cell."]}, "run_times": {"this_property": ["r²SCAN+U single point with electric field gradients (18 atoms, 192 k-points, spin-polarised): 34 s on 16 vCPUs (AMD EPYC).", "r²SCAN+U single point (18 atoms, 192 k-points, spin-polarised): 36 s on 16 vCPUs (AMD EPYC).", "Together these used 19 vCPU-minutes."]}}